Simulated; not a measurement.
{"formula": "K3U3NpS8", "space_group": "R-3m", "property": "a calculation that gave no result", "of": {"calculation": "relaxation and ground state"}, "method": {"name": "r²SCAN+rVV10", "program": "dft"}, "structure": {"left_out_as_possibly_compressed": true, "relaxed_in": null, "starting_structure": "a calculated one from the Alexandria database"}, "notes_on_the_results": {"notes": ["The electrons settled in another state when the bands were calculated."]}, "run_times": {"relaxation_and_ground_state": ["The learned potential PET-OMat, first guess at the structure, which DFT may not use (15 atoms): 9 s on 4 vCPUs (AMD EPYC).", "r²SCAN+rVV10 single point (15 atoms, 25 k-points, spin-polarised): 2.1 min on 4 vCPUs (Intel Xeon).", "r²SCAN+rVV10 single point, 13 runs (spin-polarised): from 74 s (15 atoms, 98 k-points, light settings) to 27 min (30 atoms, 108 k-points) on 16 vCPUs, summing to 2.0 h.", "r²SCAN+rVV10 relaxation, 4 runs (spin-polarised): from 4.4 min (15 atoms, 100 k-points, 6 steps) to 15 min (30 atoms, 49 k-points, 6 steps) on 16 vCPUs (Intel Xeon), summing to 42 min.", "r²SCAN+rVV10 relaxation, 2 runs (30 atoms, spin-polarised): 7.6 min (49 k-points, 4 steps) and 21 min (108 k-points, 5 steps) on 32 vCPUs (Intel Xeon).", "r²SCAN+rVV10 single point with band energies, 4 runs (30 atoms, 108 k-points, bands at 35 k-points, spin-polarised): 6.8 to 12 min each on 16 vCPUs, summing to 41 min.", "r²SCAN+rVV10 single point with band energies (30 atoms, 108 k-points, bands at 35 k-points, spin-polarised): 5.6 min on 32 vCPUs (Intel Xeon).", "Together these used 73 vCPU-hours."]}}